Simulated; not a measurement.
{"formula": "YPd4CuGa2", "space_group": "R-3m", "property": "relaxed structure and formation energy", "method": {"name": "r²SCAN", "program": "dft", "known_error": "On alloys and other crystals with few anions or none in our tests, it missed measured formation enthalpies by 0.05 eV per atom and volumes by 1.5% on average. Its competing phases and elements may have used any of our builds. Put on one zero, their energies agreed within 0.13 meV per atom in nine of ten, but about one magnetic run in fifty ended in another state."}, "notes": ["A learned potential took the relaxation's first steps, and DFT finished it. No distortion of lower symmetry was looked for, except any that an order of spins or orbitals brings, so the crystal may be unstable against one.", "The hull is built from a list of measured and predicted phases of these elements, in the same method. Most of those were relaxed by a learned potential and then loosely by DFT, which in a few left the potential's cell as it was.", "In our tests the cohesive energies of 22 transition metals missed by 0.4 eV per atom on average, and a compound carries its elements' errors in proportion.", "The states at the Fermi level are averaged over about 0.1 eV.", "A label such as Pd1 counts that element's sites, in the structure's order.", "The formation energy is relative to hcp Y (ferromagnetic in r²SCAN, unlike the real metal; the moments lower that metal by about 40 meV per Y atom), fcc Pd (ferromagnetic in r²SCAN, unlike the real metal; the moments lower that metal by about 10 meV per Pd atom), fcc Cu and α-Ga.", "Our list of phases has no other structure of this formula, so none was compared."], "values": {"formation_energy_eV_per_atom": -0.645, "energy_above_hull_meV_per_atom": 82, "cohesive_energy_eV_per_atom": 4.41, "band_gap_eV": 0.0, "states_at_fermi_level_per_eV_per_atom": 0.45, "unenhanced_sommerfeld_coefficient_mJ_per_K2_per_mol_of_atoms": 1.06, "density_g_per_cm3": 9.19, "volume_Å3_per_atom": 16.21, "magnetic_order": "none", "dimensions_of_bonding": 3, "is_polar": false, "nearest_neighbours_Å": {"Pd–Cu": 2.47, "Pd–Ga": 2.58, "Y–Pd": 2.94}, "neighbours": {"Y": "8 Pd (6 at 2.94 and 2 at 3.14 Å) and 6 Ga at 3.36 Å", "Pd1": "4 Ga (3 at 2.63 and 1 at 2.69 Å), 3 Cu at 2.65 Å, 6 Pd (3 at 2.93 and 3 at 3.08 Å) and 1 Y at 3.14 Å", "Pd2": "1 Cu at 2.47 Å, 3 Ga at 2.58 Å, 3 Pd at 2.93 Å and 3 Y at 2.94 Å", "Cu": "8 Pd (2 at 2.47 and 6 at 2.65 Å) [cube]", "Ga": "7 Pd (3 at 2.58, 3 at 2.63 and 1 at 2.69 Å), 3 Cu at 3.06 Å and 3 Y at 3.36 Å"}, "lowest_mixture_of_other_formulas": [{"formula": "YPd6Ga4", "space_group": "P-6m2", "share_of_atoms": 0.458, "formation_energy_eV_per_atom": -0.785, "structure_is_from": "Alexandria"}, {"formula": "YPd3Ga2", "space_group": "P6_3/mmc", "share_of_atoms": 0.214, "formation_energy_eV_per_atom": -0.853, "structure_is_from": "Alexandria"}, {"formula": "Y4Pd12Ga", "space_group": "Im-3m", "share_of_atoms": 0.202, "formation_energy_eV_per_atom": -0.91, "structure_is_from": "Alexandria"}, {"formula": "Cu", "share_of_atoms": 0.125}], "energy_above_that_mixture_meV_per_atom": 82}, "structure": {"cell": {"a": 4.302, "c": 24.279}, "sites": [["Y", "3a", 0, 0, 0], ["Pd", "6c", 0, 0, 0.1291], ["Pd", "6c", 0, 0, 0.3983], ["Cu", "3b", 0, 0, 0.5], ["Ga", "6c", 0, 0, 0.24]], "relaxed_in": "r²SCAN", "before_relaxation": {"source": "a calculated one from the Alexandria database", "space_group": "R-3m", "cell": {"a": 4.385, "c": 23.919}, "sites": [["Y", "3a", 0, 0, 0], ["Pd", "6c", 0, 0, 0.1285], ["Pd", "6c", 0, 0, 0.3956], ["Cu", "3b", 0, 0, 0.5], ["Ga", "6c", 0, 0, 0.2416]]}}, "notes_on_the_results": {"notes": ["No lower state came from starting with parallel spins."]}, "run_times": {"relaxation_and_ground_state": ["The learned potential PET-MAD, first guess at the structure, which DFT may not use (8 atoms): 14 s on 4 vCPUs (AMD EPYC).", "r²SCAN single point, 5 runs (8 atoms): from 8 s (256 k-points, light settings) to 15 s (722 k-points) on 4 vCPUs (AMD EPYC), summing to 55 s.", "r²SCAN relaxation, 2 runs (8 atoms): 10 s (338 k-points, 8 steps) and 12 s (722 k-points, 5 steps) on 16 vCPUs (AMD EPYC).", "r²SCAN single point with band energies (8 atoms, 392 k-points, bands at 180 k-points): 12 s on 16 vCPUs (AMD EPYC).", "Together these used 14 vCPU-minutes."]}}